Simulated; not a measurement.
{"formula": "PtS2", "space_group": "P-3m1", "property": "a structure, formation energy and energy above competing phases from up to four learned potentials", "method": {"name": "a look by learned potentials, starting from the crystal as relaxed in r²SCAN+rVV10", "program": "UPET 0.3.1; MACE 0.3.16; ASE 3.30", "run_in": "the learned potential PET-MAD", "as_run": ["Learned potentials relaxed the crystal again, with its symmetry kept, so the structure and all values here come from their relaxations and not from DFT's. They give no moments and no gap. This is PET-MAD's structure."], "in_general": "Up to four learned potentials, and not DFT, relax the crystal, its elements and its likeliest competing phases: PET-MAD 1.6 and PET-OMATPES, which learned r²SCAN, and PET-OMat and MACE-MPA-0, which learned PBE. The first that suits it gives the values. None has dispersion or tells magnetic orders apart. For nine in ten dense, nonmagnetic crystals, volume was within 1% of r²SCAN's, and energy above competing phases within 25 meV per atom. ASE relaxes each structure, and our own scripts compare their energies. A gas is taken as a solid, with a fixed correction to r²SCAN's gas in the potentials that learned that functional.", "caveats": ["This crystal's bonds form no network in three dimensions. If its parts are held together only weakly, the volume can be far off, since the energy then changes little with the gaps between them and no potential has dispersion."]}, "notes": ["potential | learned from | space group | volume (Å³ per atom) | formation energy (eV per atom) | height above the lowest mixture (meV per atom)", "Fixed settings of the potentials' relaxations of a crystal and its competing phases, unless a run says otherwise: BFGS moves the atoms and the cell together, in steps of up to 0.15 Å, until the forces are under 0.003 eV/Å or ten energies in a row lie within 0.04 meV per atom. It stops after 300 steps, or fewer in a cell of over 20 atoms, and has then settled only if its energy moved by under 2 meV per atom in the last fifth of those steps."], "caution": "Some of these results are doubtful; see the notes after them.", "structure": {"cell": {"a": 3.552, "c": 5.127}, "sites": [["Pt", "1a", 0, 0, 0], ["S", "2d", "1/3", "2/3", 0.2391]], "relaxed_in": "r²SCAN+rVV10", "starting_structure": "a measured one from the Crystallography Open Database"}, "values": {"volume_in_a_learned_potential_at_its_own_relaxed_structure_in_Å³_per_atom": 19.43, "formation_energy_in_a_learned_potential_at_its_own_relaxed_structures_in_eV_per_atom": -0.458, "energy_above_competing_phases_in_a_learned_potential_at_its_own_relaxed_structures_in_meV_per_atom": -98}, "notes_on_the_results": {"notes": ["Learned potentials relaxed the crystal again, with its symmetry kept, so the structure and all values here come from their relaxations and not from DFT's. They give no moments and no gap. This is PET-MAD's structure.", "Relaxed PtS₂: space group P-3m1, 3 atoms in the primitive cell, 19.43 Å³ per atom, 7.38 g/cm³", "{\"group\": \"P-3m1\", \"cell\": {\"a\": 3.563, \"c\": 5.303}, \"sites\": [[\"Pt\", \"1a\", 0, 0, 0], [\"S\", \"2d\", \"1/3\", \"2/3\", 0.2314]]}", "Neighbours: Pt has 6 S at 2.40 Å [PtS₆ octahedron, angles 84 to 96°]. S has 3 Pt at 2.40 Å. The shortest Pt–Pt distance is 3.56 Å.", "The strongest bonds, judged by their lengths, form layers, and the shortest contact between those is S–S at 3.51 Å.", "PET-MAD | r²SCAN | P-3m1 | 19.43 | −0.458 | −98", "PET-OMATPES | r²SCAN | P-3m1 | 20.53 | −0.441 | −83", "MACE-MPA-0 | PBE | P-3m1 | 20.71 | −0.350 | −71", "Each potential's energies are on its own scale. It relaxed the elements too, and the listed phases that were likeliest to compete: 4 compounds of other formulas. In PET-MAD the energy above these competing phases is −98 meV per atom, which is the height above the mixture.", "PET-OMat gave no structure, since the crystal's parts lie further apart than it can feel. Given the above, the following numbers count as no result, and can be far off. PET-OMat, which ended with a gap too wide for it to feel across, gave a volume of 23.98 Å³ per atom, a formation energy of −0.371 eV per atom and a height of −87 meV per atom above the lowest mixture.", "In each potential, the lowest mixture is 67% PtS (from the Materials Project, space group P4_2/mmc) and 33% elemental S (space group Fddd), by atoms.", "The two that learned r²SCAN differ by 6% in volume, so the structure above is doubtful, and the other's may be the nearer to r²SCAN's own. This crystal's bonds form no network in three dimensions. If its parts are held together only weakly, the volume can be far off, since the energy then changes little with the gaps between them and no potential has dispersion.", "Relaxing the crystal took 8 steps in PET-MAD, 12 steps in PET-OMATPES (from PET-MAD's result) and 12 steps in MACE-MPA-0."], "on_the_method": {"caveats": ["The two that learned r²SCAN differ by 6% in volume, so the structure above is doubtful, and the other's may be the nearer to r²SCAN's own."]}}, "run_times": {"this_calculation": ["The learned potentials MACE-MPA-0, PET-MAD, PET-OMat and PET-OMATPES, relaxation in each, 9 runs: from 14 s (3 atoms) to 1.9 min (32 atoms) on 4 vCPUs (AMD EPYC), summing to 5.4 min."]}}